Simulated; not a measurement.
{"formula": "CaAl2TiO6", "space_group": "C2/c", "property": "Bader charges", "method": {"name": "r²SCAN, with Bader's analysis of the density", "program": "our DFT code", "known_error": "In our tests on over 100 crystals, our DFT code's and VASP's mean charges of an element differed by 0.01 e in the median, and by about 0.3 e at most, in perchlorates, where our DFT code's match a calculation with all the electrons."}, "notes": ["Sites are numbered by element in the order of the structure's list, and are given only where an element's atoms differ by 0.05 e or more.", "A Bader charge is not an oxidation state: in a salt it's usually smaller, and in an alloy it also counts how the atoms share the space.", "Our own script averages the atoms' charges, and gives any maximum of the density on a bond between two like atoms of a non-metal or metalloid to those atoms.", "The remaining notes are on the crystal's structure and ground state.", "In a wide-gap oxide of Ti, V, Nb, Ta, Mo or W, the gap in r²SCAN is typically 0 to 15% below the measured edge of absorption, by our tests."], "values": {"mean_charges_e": {"Ca": 1.63, "Al": 2.58, "Ti": 2.25, "O": -1.51}, "charges_of_unlike_sites_e": {"O1": -1.42, "O2": -1.71, "O3": -1.39}, "mean_basin_volumes_Å3": {"Ca": 12.4, "Al": 3.4, "Ti": 8.4, "O": 16.2}}, "structure": {"cell": {"a": 8.692, "b": 10.685, "c": 5.974, "beta": 115.89}, "sites": [["Ca", "4e", 0, 0.1068, 0.25], ["Al", "8f", 0.1294, 0.4266, 0.1718], ["Ti", "4e", 0, 0.8047, 0.25], ["O", "8f", 0.099, 0.267, 0.0576], ["O", "8f", 0.1193, 0.45, 0.4632], ["O", "8f", 0.1326, 0.0817, 0.6887]], "relaxed_in": "r²SCAN", "starting_structure": "a calculated one from the Alexandria database"}, "ground_state": {"method": "r²SCAN", "program": "our DFT code", "energy_above_hull_meV_per_atom": 93, "magnetic_order": "none"}, "run_times": {"this_property": ["Our DFT code, r²SCAN single point with Bader charges (20 atoms, 175 k-points): 20 s on 16 vCPUs (Intel Xeon)."]}}